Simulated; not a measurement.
{"formula": "Bi4V2O11", "space_group": "P2_1", "property": "relaxed structure and formation energy", "method": {"name": "r²SCAN", "program": "dft", "known_error": "On oxides and halides in our tests, it missed measured formation enthalpies by 0.07 eV per atom and volumes by 1% on average. Its competing phases and elements may have used any of our builds. Put on one zero, their energies agreed within 0.13 meV per atom in nine of ten, but about one magnetic run in fifty ended in another state."}, "notes": ["A learned potential took the relaxation's first steps, and DFT finished it. No distortion of lower symmetry was looked for, except any that an order of spins or orbitals brings, so the crystal may be unstable against one.", "The values with spin–orbit coupling rest on a further run, with no atom moved. All the others leave it out. In our tests on four compounds of Pb, formation energies lay 0.12 eV per atom below measured enthalpies on average without the coupling, and 0.03 below with it.", "The hull is built from a list of measured and predicted phases of these elements, in the same method. Most of those were relaxed by a learned potential and then loosely by DFT, which in a few left the potential's cell as it was.", "In our tests the cohesive energies of 22 transition metals missed by 0.4 eV per atom on average, and a compound carries its elements' errors in proportion.", "Without spin–orbit coupling, which lowers free atoms of Tl, Pb, Bi and Po, the cohesive energy is too high.", "A label such as Bi1 counts that element's sites, in the structure's order.", "The formation energy is relative to rhombohedral Bi, bcc V and O₂ molecules."], "caution": "Some of these results are doubtful; see the notes after them.", "structure": {"cell": {"a": 6.972, "b": 9.634, "c": 8.736, "beta": 101.51}, "sites": [["Bi", "2a", 0.0455, 0, 0.3201], ["Bi", "2a", 0.2067, 0.8703, 0.7497], ["Bi", "2a", 0.2935, 0.6402, 0.4564], ["Bi", "2a", 0.4469, 0.6219, 0.0045], ["V", "2a", 0.0514, 0.2229, 0.9678], ["V", "2a", 0.2619, 0.2318, 0.5887], ["O", "2a", 0.0202, 0.273, 0.1505], ["O", "2a", 0.0605, 0.1244, 0.5672], ["O", "2a", 0.1105, 0.3623, 0.8656], ["O", "2a", 0.1613, 0.6547, 0.1288], ["O", "2a", 0.177, 0.4015, 0.5652], ["O", "2a", 0.2318, 0.0977, 0.9918], ["O", "2a", 0.2522, 0.6563, 0.6954], ["O", "2a", 0.2438, 0.8541, 0.4588], ["O", "2a", 0.3731, 0.1904, 0.4407], ["O", "2a", 0.438, 0.8308, 0.9384], ["O", "2a", 0.4313, 0.1835, 0.7509]], "relaxed_in": "r²SCAN", "before_relaxation": {"source": "a calculated one from the Alexandria database", "space_group": "P2_1", "cell": {"a": 7.105, "b": 9.784, "c": 8.789, "beta": 102.24}, "sites": [["Bi", "2a", 0.0406, 0, 0.3269], ["Bi", "2a", 0.189, 0.8634, 0.7498], ["Bi", "2a", 0.2952, 0.6404, 0.4614], ["Bi", "2a", 0.4418, 0.6227, 0.0088], ["V", "2a", 0.053, 0.2111, 0.9576], ["V", "2a", 0.2661, 0.231, 0.5835], ["O", "2a", 0.0259, 0.2456, 0.1469], ["O", "2a", 0.0667, 0.1223, 0.5731], ["O", "2a", 0.1027, 0.3596, 0.8646], ["O", "2a", 0.1621, 0.6424, 0.142], ["O", "2a", 0.1771, 0.3996, 0.551], ["O", "2a", 0.2382, 0.0894, 0.9698], ["O", "2a", 0.2432, 0.6441, 0.7024], ["O", "2a", 0.2434, 0.8531, 0.4831], ["O", "2a", 0.3713, 0.1801, 0.433], ["O", "2a", 0.4378, 0.8291, 0.932], ["O", "2a", 0.4463, 0.1976, 0.7468]]}}, "values": {"formation_energy_eV_per_atom": -1.829, "energy_above_hull_meV_per_atom": 58, "cohesive_energy_eV_per_atom": 4.75, "band_gap_eV": 2.97, "gap_is_direct": true, "least_direct_gap_eV": 2.97, "density_g_per_cm3": 6.43, "volume_Å3_per_atom": 16.91, "magnetic_order": "none", "formation_energy_with_spin_orbit_eV_per_atom": -1.722, "band_gap_with_spin_orbit_eV": 2.89, "least_direct_gap_with_spin_orbit_eV": 2.89, "dimensions_of_bonding": 3, "is_polar": true, "nearest_neighbours_Å": {"V–O": 1.68, "Bi–O": 2.09}, "neighbours": {"Bi1": "7 O (5 at 2.17 to 2.55 and 2 at 2.96 to 3.01 Å) [1 more O at 3.51 Å]", "Bi2": "6 O (3 at 2.10 to 2.17, 1 at 2.61 and 2 at 2.99 to 3.03 Å) [distorted BiO₃ trigonal pyramid; 2 more O at 3.40 to 3.45 Å]", "Bi3": "7 O at 2.09 to 2.92 Å", "Bi4": "6 O (4 at 2.09 to 2.47 and 2 at 2.79 to 2.93 Å) [2 more O at 3.48 to 3.58 Å]", "V1 and V2": "4 O at 1.68 to 1.74 Å [VO₄ tetrahedron, angles 103 to 121°]", "O1, O6, O9 and O11": "1 V at 1.68 to 1.73 Å and 2 Bi (1 at 2.17 to 2.37 and 1 at 2.92 to 3.03 Å)", "O2": "1 V at 1.72 Å and 3 Bi (1 at 2.44, 1 at 2.45 and 1 at 2.99 Å)", "O3": "1 V at 1.71 Å and 1 Bi at 2.21 Å (V–O–Bi 136°)", "O4 and O5": "1 V at 1.69 to 1.74 Å and 2 Bi (1 at 2.22 to 2.47 and 1 at 2.68 to 2.83 Å)", "O7": "4 Bi (2 at 2.15 to 2.17 and 2 at 2.55 to 2.79 Å, the nearest two 110° apart)", "O8": "3 Bi (1 at 2.09, 1 at 2.17 and 1 at 2.61 Å, the nearest two 136° apart)", "O10": "3 Bi (1 at 2.09, 1 at 2.10 and 1 at 2.93 Å, the nearest two 112° apart)"}, "shortest_distances_of_other_pairs_Å": {"Bi–V": 3.32, "Bi–Bi": 3.46, "V–V": 3.88}, "lowest_mixture_of_other_formulas": [{"formula": "BiVO4", "space_group": "I4_1/a", "share_of_atoms": 0.642, "formation_energy_eV_per_atom": -2.116, "structure_is_from": "the Materials Project"}, {"formula": "Bi24V2O41", "space_group": "P222", "share_of_atoms": 0.358, "formation_energy_eV_per_atom": -1.446, "structure_is_from": "the Materials Project"}], "energy_above_that_mixture_meV_per_atom": 48}, "notes_on_the_results": {"notes": ["Through its 6 to 7 O, each Bi shares a face with 0 to 1 Bi, edges with 2 to 5 Bi and 0 to 1 V, and corners with 1 to 4 Bi and 3 V. Through its 4 O, V1 shares corners with 7 Bi. Through its 4 O, V2 shares edges with 2 Bi, and corners with 5 Bi.", "Such an estimate is often off by about 10 meV per atom. The estimate rests on a structure that a learned potential relaxed, and DFT didn't.", "Another structure of this formula, one from the Materials Project in space group P2_1/c, lies 52 meV per atom below the crystal. That structure has a formation energy of −1.881 eV per atom and 14.4 Å³ per atom, and is listed with 34 atoms in its primitive cell. On its own mesh of k-points, that structure's gap is 2.7 eV in r²SCAN.", "No moments survive from a start with parallel spins.", "The band gap is direct, at the zone-boundary point k = (0.5, 0, −0.5). Here k is in the reciprocal axes of the conventional cell.", "Without spin–orbit coupling, a wide gap in r²SCAN of an oxide of Bi is typically within about 10% of the measured edge of absorption."]}, "run_times": {"relaxation_and_ground_state": ["The learned potential PET-OMat, first guess at the structure, which DFT may not use (34 atoms): 13 s on 4 vCPUs (Intel Xeon).", "r²SCAN single point, 2 runs (34 atoms): 14 s (20 k-points, spin-polarised) and 16 s (72 k-points) on 16 vCPUs (AMD EPYC).", "r²SCAN single point (34 atoms, 12 k-points): 38 s on 4 vCPUs (Intel Xeon).", "r²SCAN relaxation (34 atoms, 20 k-points, 10 steps): 46 s on 16 vCPUs (Intel Xeon).", "r²SCAN single point with band energies, 3 runs (34 atoms, 20 k-points): from 12 s (bands at 10 k-points) to 37 s (bands at 32 k-points) on 16 vCPUs, summing to 77 s.", "r²SCAN+SOC single point with band energies (34 atoms, 12 k-points, bands at 13 k-points): 33 s on 16 vCPUs (AMD EPYC).", "Together these used 53 vCPU-minutes."]}}